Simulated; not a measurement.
{"formula": "Cu2NiTe4", "space_group": "Imma", "property": "Bader charges", "method": {"name": "r²SCAN, with Bader's analysis of the density", "program": "our DFT code", "known_error": "In our tests on over 100 crystals, our DFT code's and VASP's mean charges of an element differed by 0.01 e in the median, and by about 0.3 e at most, in perchlorates, where our DFT code's match a calculation with all the electrons."}, "notes": ["Sites are numbered by element in the order of the structure's list, and are given only where an element's atoms differ by 0.05 e or more.", "A Bader charge is not an oxidation state: in a salt it's usually smaller, and in an alloy it also counts how the atoms share the space.", "Our own script averages the atoms' charges, and gives any maximum of the density on a bond between two like atoms of a non-metal or metalloid to those atoms.", "Electrons between the atoms, as in an electride, count as an atom's unless the density has a maximum there.", "The values leave out spin–orbit coupling."], "caution": "The crystal's structure or ground state is in some doubt; see the notes after the results.", "values": {"mean_charges_e": {"Cu": 0.2, "Ni": 0.16, "Te": -0.14}, "charges_of_unlike_sites_e": {"Cu1": 0.24, "Cu2": 0.16}, "mean_basin_volumes_Å3": {"Cu": 14.9, "Ni": 12.5, "Te": 30.1}}, "structure": {"cell": {"a": 7.623, "b": 7.729, "c": 11.055}, "sites": [["Cu", "4c", 0.25, 0.25, 0.25], ["Cu", "4e", 0, 0.25, 0.6305], ["Ni", "4a", 0, 0, 0], ["Te", "8h", 0, 0.013, 0.234], ["Te", "8i", 0.2294, 0.25, 0.0053]], "relaxed_in": "r²SCAN", "starting_structure": "a calculated one from the Alexandria database"}, "ground_state": {"method": "r²SCAN", "program": "our DFT code", "energy_above_hull_meV_per_atom": 65, "magnetic_order": "ferromagnetic", "kind_of_order_is_decided_in_this_method": false}, "notes_on_the_results": {"notes": ["The remaining notes are on the crystal's structure and ground state.", "The magnetic order is undecided, since the lowest states are too close to rank with confidence. DFT often gives a metal weak moments that the real one lacks, so this one's may not be real."]}, "run_times": {"this_property": ["Our DFT code, r²SCAN single point with Bader charges (14 atoms, 300 k-points, spin-polarised): 2.5 min on 16 vCPUs (Intel Xeon)."]}}